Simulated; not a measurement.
{"formula": "BaGa2Al2", "space_group": "I4/mmm", "property": "optical response and colour of a metal", "method": {"name": "r²SCAN", "program": "dft", "known_error": "In our tests on 21 metals, its reflectance near 633 nm missed the measured one by 4 percentage points in the median, but by 19 to 28 in copper, TiN and AuAl₂, and in an earlier test by 38 in VN."}, "notes": ["The spectrum is that of independent particles, without local fields or spin–orbit coupling. The free electrons' damping isn't calculated, but taken as 0.1 eV. The transitions between bands are smeared by 0.1 eV, and their lifetimes, which would smooth peaks and dips, are left out.", "A reflectance is a flat surface's at normal incidence, and the colour is that of its mirror reflection in daylight. They and ε are means over polarisations. The film is free-standing and has that mean ε, and the sunlight is AM1.5G. The sphere is far smaller than the wavelength, and a value for a range is a mean over photon energy.", "The lowest plasmon is taken as the first energy at which ε₁ rises through zero with an ε₂ under 2, or under 5 if that zero is sharp. The strongest peak of energy loss can lie far higher. Over 8 eV ε₁ often grazes zero, so the plasmon can be many eV wide, and another zero could have counted. Its energy hasn't been tested against measurement."], "caution": "The crystal's structure or ground state is in some doubt; see the notes after the results.", "structure": {"cell": {"a": 4.607, "c": 10.885}, "sites": [["Ba", "2a", 0, 0, 0], ["Ga", "4d", 0, 0.5, 0.25], ["Al", "4e", 0, 0, 0.3759]], "relaxed_in": "r²SCAN", "starting_structure": "a calculated one from the Alexandria database"}, "values": {"unscreened_plasma_energy_of_free_electrons_eV": 5.01, "least_unscreened_plasma_energy_over_polarisations_eV": 3.45, "polarisation_of_plasmon_and_onset": "across c", "lowest_plasmon_eV": 11.84, "interband_onset_eV": null, "reflectance_percent": {"450 nm": 58, "550 nm": 60, "633 nm": 59, "650 nm": 59}, "permittivity_at_633_nm": {"ε1": -1.4, "ε2": 26}, "interband_ε2": {"0.5 eV": 47, "0.75 eV": 25, "1 eV": 22, "1.25 eV": 21, "1.5 eV": 27, "2 eV": 26, "3 eV": 19, "5 eV": 4.7}, "plasmonic_quality_−ε1/ε2_at_633_nm": 0.05, "colour_CIELAB": {"L*": 82, "a*": -1, "b*": 1, "C*": 1}, "sunlight_absorbed_by_an_opaque_piece_percent": 38, "daylight_through_a_10_nm_film_percent": 18, "width_of_hyperbolic_range_eV": 0.0, "absorption_of_a_small_sphere_in_water_um2_per_um3": {"400 to 700 nm": 12, "700 to 1350 nm": 4.6}, "mean_interband_ε2_from_800_to_2500_nm": 26}, "ground_state": {"method": "r²SCAN", "program": "dft", "energy_above_hull_meV_per_atom": 42, "magnetic_order": "none"}, "notes_on_the_results": {"notes": ["The free electrons' plasma energy is 5.01 eV (5.6 across c and 3.5 along c). The plasmon is given for light polarised across c, where the crystal conducts best. With the transitions between bands, the lowest plasmon lies at 11.84 eV, where that polarisation's ε₁ rises through zero and ε₂, with the free electrons' part, is 0.28.", "Up to 8 eV, the mean ε₂ of the transitions between bands has a local peak of 27 at 1.7 eV. For light polarised across c, the ε₂ of the transitions between bands is already over 1 at 0.3 eV, the lowest energy that is looked at, so no onset is given. A clear window, in which it stays under 1 just above the plasmon, is looked for only where the plasmon lies under 5 eV.", "At 633 nm, by axis, ε is −5.3 + 26i across c and 6.5 + 26i along c. Depending on the polarisation, it reflects 62% across c and 54% along c, a contrast of 8 points.", "The absorption of a small sphere of it in water has no strong, clear peak between 0.5 and 5 eV, but rises to 102 μm² per μm³ by 5 eV. The sphere's plasmon needs ε₁ near −3.5 and a small ε₂.", "From 0.78 eV to 2.54 eV, ε₁ is negative for one polarisation and positive for another. But to count as hyperbolic it has to be larger in size than ε₂ in both, and no such range is 0.05 eV wide. Within that stretch it comes nearest at 0.96 eV, where ε is −25 + 31i across c and 11 + 13i along c.", "The remaining notes are on the crystal's structure and ground state.", "The crystal lies 42 meV per atom above another structure of this formula, one from the Materials Project in space group I4/mmm too but with its atoms arranged differently."]}, "run_times": {"this_property": ["r²SCAN single point with independent-particle optics (5 atoms, 512 k-points, 60 bands, k·p interpolation between the k-points): 27 s on 4 vCPUs (AMD EPYC)."]}}